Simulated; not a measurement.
{"material": "Pd(111) on Bi₂O₃(−101) (bismite structure)", "family": "metal films on oxides and halides", "design": {"metal": "Pd(111)", "substrate": "Bi2O3(-101)"}, "interface": "Pd(111) on Bi₂O₃(−101) (bismite structure)", "metal_structure": "fcc", "model": "A clean film on a clean face, at 0 K. It is strained to a common cell with at least six of its atoms to a layer, and never to a smaller one or a multiple of that, even where the two lattices match, so it usually meets the face at many different sites. The work of adhesion is the work to part them, or twice the metal's surface energy if that is less. The contact angle follows from it by the Young–Dupré equation.", "method": "r²SCAN+rVV10 with PAW at 450 eV, in the DFT code. The learned potential PET-MAD searched for the face's reconstruction and the film's placing, and DFT relaxed the lowest that it found, with the ceramic's lower half held and the film's outer layers rigid. There is no dipole correction. Each material's crystal and surface energy, and an insulator's band edges, were calculated once beforehand, and aren't among this design's timed runs.", "check_against_measurements": {"summary": "The work of adhesion was compared with published wetting, mostly read at second hand (Harding 1970, Ogino 1973, Li 1992, Gladkikh 2015, and others). Nearly all is of liquid drops, whose works were divided by 0.78, the median ratio of the liquids' measured tensions to the calculated surface energies. On 46 pairs, changes were 0.73 J/m² off, against 0.84 for predicting none, but changes of substrate alone were no better than predicting none, and Fe, Co and Ni on silica came out about 1 J/m² too low. So the least change is supported only for a change of metal. A single contact angle, fitted to all pairs, does better, at 0.60. Pairs that reacted in the laboratory were left out, though some are allowed here, such as Ti on MgO. The angle was not scored, and the height and the barrier are unchecked. Three pairs that were found later, on Y₂O₃ and BaTiO₃, were missed by 0.4 to 0.6 J/m², and leave those figures nearly as they are. Only 16 of the listed crystals were compared, so the rest are unchecked, as are films of Sb, Bi and compounds.", "properties": {"work of adhesion": {"bar": "missed, with an error in a change of 0.73 J/m² where at most 0.45 was allowed, and 73% of signs right where 80% were needed", "least_change_taken_as_resolved": "0.8 J/m²"}}, "failed": {"a work of adhesion's change between two substrates": "an error in a change of 0.68 J/m², against a bar of 0.45 and 0.60 for predicting no change"}}, "known_limit": "The work to part is the strained film's, while the metal's surface energy is the unstrained one. The contact angle, the cap on the work of adhesion and any interface energy therefore mix the two, and may be biased where the strain changes the film's area by over 5%, as it does in this cell. The size of that bias wasn't calculated.", "warnings": ["There is no spin–orbit coupling, which weakens the bonds of metallic bismuth, and lowers the conduction edge of a compound of lead or bismuth."], "work_of_adhesion_J_per_m2": 1.21, "work_to_part_J_per_m2": 1.21, "work_to_part_before_sides_relax_J_per_m2": 1.5, "work_to_part_by_PET_MAD_J_per_m2": 0.79, "given_back_as_sides_relax_J_per_m2": {"film": 0.03, "ceramic": 0.25}, "contact_angle_degrees": 111, "metal_surface_energy_J_per_m2": 1.89, "ceramic_surface_energy_mean_of_both_faces_J_per_m2": 0.58, "first_layer_above_highest_ceramic_atom_angstrom": 2.07, "first_layer_to_nearest_ceramic_atom": {"Pd–O": {"least_angstrom": 2.09, "mean_angstrom": 3.1, "film_atoms": 17, "film_atoms_near_the_least": 4, "near_means_within_angstrom": 0.35}, "Pd–Bi": {"least_angstrom": 2.69, "mean_angstrom": 2.98, "film_atoms": 17, "film_atoms_near_the_least": 10, "near_means_within_angstrom": 0.35}}, "in_the_top_angstrom_of_a_cell_of_the_bare_face": "4 Bi and 5 O", "area_angstrom2": 121.0, "film_principal_strains": [0.064, 0.0204], "angle_as_laid_between_film_shortest_in_plane_bond_and_face_shortest_repeat_degrees": 19.8, "k_mesh": [4, 2, 1], "electron_barrier_with_HSE06_edges_eV": 1.88, "ceramic_HSE06_gap_on_its_mesh_eV": 3.32, "barrier_range_over_the_middle_atoms_eV": 0.81, "barrier_definition": "The bulk's HSE06 conduction edge, lined up on the electrostatic potential at the slab's middle atoms, less the slab's r²SCAN+rVV10 Fermi level. The range is the span of those atoms' line-ups. That span is between single sites of a thin, relaxed slab, and isn't the mean's error. In 173 test designs the innermost atoms alone moved the mean by at most about 0.25 eV.", "bulk_HSE06_and_r2SCAN_edges_seconds_on_16_CPUs": 382, "crystals": ["Bi₂O₃ is indexed in P21/c, with a = 5.855 Å, b = 8.078 Å, c = 7.450 Å, β = 112.7°, as DFT relaxed it. It started from the Crystallography Open Database's entry 1526458, which PET-MAD relaxed first."], "structure_relaxed_by_PET_MAD": {"cell_angstrom": [[7.492, 0.0, 0.0], [0.0, 16.157, 0.0], [0.0, 0.0, 28.752]], "elements": ["O", "O", "O", "O", "Bi", "Bi", "Bi", "Bi", "O", "O", "O", "O", "Bi", "Bi", "Bi", "Bi", "O", "O", "O", "O", "O", "O", "O", "O", "Bi", "Bi", "Bi", "Bi", "O", "O", "O", "O", "Bi", "Bi", "Bi", "Bi", "O", "O", "O", "O", "O", "O", "O", "O", "Bi", "Bi", "Bi", "Bi", "O", "O", "O", "O", "Bi", "Bi", "Bi", "Bi", "O", "O", "O", "O", "O", "O", "O", "O", "Bi", "Bi", "Bi", "Bi", "O", "O", "O", "O", "Bi", "Bi", "Bi", "Bi", "O", "O", "O", "O", "Pd", "Pd", "Pd", "Pd", "Pd", "Pd", "Pd", "Pd", "Pd", "Pd", "Pd", "Pd", "Pd", "Pd", "Pd", "Pd", "Pd", "Pd", "Pd", "Pd", "Pd", "Pd", "Pd", "Pd", "Pd", "Pd", "Pd", "Pd", "Pd", "Pd", "Pd", "Pd", "Pd", "Pd", "Pd", "Pd", "Pd", "Pd", "Pd", "Pd", "Pd", "Pd", "Pd", "Pd", "Pd", "Pd", "Pd", "Pd", "Pd", "Pd", "Pd", "Pd", "Pd", "Pd", "Pd", "Pd", "Pd", "Pd", "Pd", "Pd", "Pd", "Pd", "Pd", "Pd", "Pd", "Pd", "Pd", "Pd"], "positions_angstrom": [[3.703, 2.321, 5.659], [3.703, 10.399, 5.659], [6.666, 3.661, 6.012], [6.666, 11.739, 6.012], [1.277, 2.805, 5.5], [1.277, 10.883, 5.5], [4.377, 8.348, 5.749], [4.377, 0.269, 5.749], [2.112, 4.674, 5.866], [2.112, 12.753, 5.866], [6.638, 0.761, 6.08], [6.638, 8.84, 6.08], [4.543, 4.333, 5.652], [4.543, 12.412, 5.652], [0.209, 6.964, 5.895], [0.209, 15.043, 5.895], [2.162, 7.916, 6.366], [2.162, 15.994, 6.366], [5.519, 6.319, 6.51], [5.519, 14.397, 6.51], [1.11, 2.402, 7.571], [1.11, 10.48, 7.571], [4.345, 0.461, 7.842], [4.345, 8.539, 7.842], [6.369, 2.328, 7.797], [6.369, 10.406, 7.797], [1.833, 4.733, 8.411], [1.833, 12.812, 8.411], [0.348, 6.73, 7.961], [0.348, 14.808, 7.961], [4.498, 4.21, 7.813], [4.498, 12.288, 7.813], [2.276, 0.233, 8.463], [2.276, 8.311, 8.463], [5.592, 5.94, 8.602], [5.592, 14.018, 8.602], [7.208, 4.432, 9.211], [7.208, 12.511, 9.211], [2.94, 6.463, 9.43], [2.94, 14.542, 9.43], [6.199, 1.908, 10.633], [6.112, 9.931, 10.677], [2.19, 4.004, 10.527], [2.343, 12.026, 10.537], [3.998, 2.293, 11.038], [3.918, 10.334, 11.144], [6.998, 8.007, 11.479], [7.131, 16.037, 11.387], [4.72, 4.179, 11.808], [4.88, 12.165, 11.895], [1.331, 1.654, 11.762], [1.246, 9.583, 11.862], [7.579, 3.556, 11.367], [7.548, 11.609, 11.384], [3.014, 5.756, 11.734], [3.096, 13.868, 11.737], [4.88, 7.538, 12.096], [5.119, 15.53, 11.99], [0.657, 5.988, 12.192], [0.778, 13.997, 12.075], [3.961, 1.846, 13.081], [3.834, 9.986, 13.252], [7.236, 0.258, 13.471], [7.003, 8.435, 13.572], [1.662, 1.282, 13.891], [1.345, 9.62, 14.051], [4.672, 3.837, 14.184], [4.855, 11.944, 14.136], [2.432, 7.647, 14.431], [2.679, 15.576, 13.687], [7.02, 3.769, 14.353], [7.349, 11.72, 13.722], [4.929, 16.067, 14.07], [4.761, 8.082, 14.143], [0.789, 5.61, 14.32], [0.844, 13.641, 14.231], [2.489, 4.49, 13.588], [2.772, 12.697, 13.688], [5.0, 5.94, 14.638], [5.679, 14.014, 14.566], [6.369, 17.0, 16.629], [11.183, 16.074, 16.684], [8.536, 15.129, 16.67], [6.934, 19.782, 16.497], [11.706, 18.909, 16.678], [9.057, 17.963, 16.656], [7.274, 22.789, 16.713], [4.667, 21.863, 16.666], [9.548, 20.807, 16.693], [7.68, 25.597, 16.692], [5.04, 24.708, 16.764], [9.897, 23.726, 16.556], [8.115, 28.384, 16.714], [5.479, 27.462, 16.74], [10.312, 26.559, 16.669], [5.869, 30.288, 16.628], [10.726, 29.362, 16.671], [8.002, 16.675, 18.845], [5.36, 15.713, 18.842], [10.176, 14.775, 18.859], [8.448, 19.528, 18.832], [5.841, 18.578, 18.819], [10.663, 17.642, 18.86], [8.905, 22.382, 18.841], [6.269, 21.382, 18.826], [11.128, 20.49, 18.851], [9.323, 25.188, 18.844], [6.663, 24.259, 18.881], [11.501, 23.307, 18.855], [9.744, 28.071, 18.874], [7.096, 27.109, 18.885], [4.44, 26.183, 18.898], [7.512, 29.98, 18.848], [4.887, 29.047, 18.87], [9.617, 16.311, 21.006], [6.972, 15.36, 21.006], [4.328, 14.41, 21.006], [10.057, 19.162, 21.006], [7.413, 18.211, 21.006], [4.769, 17.261, 21.006], [10.498, 22.013, 21.006], [7.854, 21.062, 21.006], [5.21, 20.112, 21.006], [10.939, 24.864, 21.006], [8.295, 23.914, 21.006], [5.65, 22.963, 21.006], [11.379, 27.715, 21.006], [8.735, 26.765, 21.006], [6.091, 25.814, 21.006], [9.176, 29.616, 21.006], [6.532, 28.666, 21.006], [6.385, 16.944, 23.252], [11.232, 15.994, 23.252], [8.588, 15.043, 23.252], [6.826, 19.795, 23.252], [11.673, 18.845, 23.252], [9.029, 17.894, 23.252], [7.266, 22.646, 23.252], [4.622, 21.696, 23.252], [9.47, 20.746, 23.252], [7.707, 25.498, 23.252], [5.063, 24.547, 23.252], [9.91, 23.597, 23.252], [8.148, 28.349, 23.252], [5.504, 27.398, 23.252], [10.351, 26.448, 23.252], [5.944, 30.25, 23.252], [10.792, 29.299, 23.252]]}, "structure_relaxed_by_DFT": {"cell_angstrom": [[7.492, 0.0, 0.0], [0.0, 16.157, 0.0], [0.0, 0.0, 28.752]], "elements": ["O", "O", "O", "O", "Bi", "Bi", "Bi", "Bi", "O", "O", "O", "O", "Bi", "Bi", "Bi", "Bi", "O", "O", "O", "O", "O", "O", "O", "O", "Bi", "Bi", "Bi", "Bi", "O", "O", "O", "O", "Bi", "Bi", "Bi", "Bi", "O", "O", "O", "O", "O", "O", "O", "O", "Bi", "Bi", "Bi", "Bi", "O", "O", "O", "O", "Bi", "Bi", "Bi", "Bi", "O", "O", "O", "O", "O", "O", "O", "O", "Bi", "Bi", "Bi", "Bi", "O", "O", "O", "O", "Bi", "Bi", "Bi", "Bi", "O", "O", "O", "O", "Pd", "Pd", "Pd", "Pd", "Pd", "Pd", "Pd", "Pd", "Pd", "Pd", "Pd", "Pd", "Pd", "Pd", "Pd", "Pd", "Pd", "Pd", "Pd", "Pd", "Pd", "Pd", "Pd", "Pd", "Pd", "Pd", "Pd", "Pd", "Pd", "Pd", "Pd", "Pd", "Pd", "Pd", "Pd", "Pd", "Pd", "Pd", "Pd", "Pd", "Pd", "Pd", "Pd", "Pd", "Pd", "Pd", "Pd", "Pd", "Pd", "Pd", "Pd", "Pd", "Pd", "Pd", "Pd", "Pd", "Pd", "Pd", "Pd", "Pd", "Pd", "Pd", "Pd", "Pd", "Pd", "Pd", "Pd", "Pd"], "positions_angstrom": [[3.703, 2.321, 5.659], [3.703, 10.399, 5.659], [6.666, 3.661, 6.012], [6.666, 11.739, 6.012], [1.277, 2.805, 5.5], [1.277, 10.883, 5.5], [4.377, 8.348, 5.749], [4.377, 0.269, 5.749], [2.112, 4.674, 5.866], [2.112, 12.753, 5.866], [6.638, 0.761, 6.08], [6.638, 8.84, 6.08], [4.543, 4.333, 5.652], [4.543, 12.412, 5.652], [0.209, 6.964, 5.895], [0.209, 15.043, 5.895], [2.162, 7.916, 6.366], [2.162, 15.994, 6.366], [5.519, 6.319, 6.51], [5.519, 14.397, 6.51], [1.11, 2.402, 7.571], [1.11, 10.48, 7.571], [4.345, 0.461, 7.842], [4.345, 8.539, 7.842], [6.369, 2.328, 7.797], [6.369, 10.406, 7.797], [1.833, 4.733, 8.411], [1.833, 12.812, 8.411], [0.348, 6.73, 7.961], [0.348, 14.808, 7.961], [4.498, 4.21, 7.813], [4.498, 12.288, 7.813], [2.276, 0.233, 8.463], [2.276, 8.311, 8.463], [5.592, 5.94, 8.602], [5.592, 14.018, 8.602], [7.208, 4.432, 9.211], [7.208, 12.511, 9.211], [2.94, 6.463, 9.43], [2.94, 14.542, 9.43], [6.222, 1.921, 10.567], [6.15, 9.936, 10.624], [2.171, 4.012, 10.515], [2.355, 12.023, 10.527], [4.031, 2.32, 10.952], [3.938, 10.341, 11.099], [7.041, 7.989, 11.423], [7.171, 16.06, 11.316], [4.745, 4.228, 11.61], [4.898, 12.161, 11.833], [1.336, 1.64, 11.687], [1.283, 9.606, 11.808], [7.564, 3.593, 11.329], [7.536, 11.597, 11.346], [3.058, 5.748, 11.693], [3.092, 13.872, 11.69], [4.932, 7.564, 12.012], [5.137, 15.615, 11.894], [0.616, 5.983, 12.176], [0.793, 14.027, 12.038], [3.985, 1.886, 12.989], [3.84, 9.999, 13.188], [7.259, 0.277, 13.398], [7.036, 8.455, 13.492], [1.651, 1.343, 13.797], [1.364, 9.62, 13.988], [4.725, 3.829, 14.167], [4.842, 11.976, 14.1], [2.468, 7.639, 14.287], [2.689, 15.642, 13.614], [7.045, 3.768, 14.3], [7.371, 11.74, 13.71], [4.921, 16.084, 13.975], [4.752, 8.072, 14.076], [0.843, 5.589, 14.284], [0.832, 13.658, 14.186], [2.495, 4.444, 13.504], [2.748, 12.696, 13.642], [4.981, 5.938, 14.546], [5.637, 14.028, 14.416], [6.352, 17.017, 16.605], [11.184, 16.103, 16.638], [8.543, 15.152, 16.616], [6.921, 19.786, 16.499], [11.677, 18.92, 16.627], [9.049, 17.963, 16.592], [7.301, 22.824, 16.669], [4.698, 21.873, 16.606], [9.541, 20.83, 16.678], [7.708, 25.621, 16.651], [5.07, 24.745, 16.698], [9.95, 23.734, 16.502], [8.125, 28.425, 16.671], [5.492, 27.489, 16.686], [10.332, 26.583, 16.638], [5.873, 30.328, 16.544], [10.732, 29.4, 16.63], [8.0, 16.677, 18.789], [5.355, 15.695, 18.782], [10.174, 14.775, 18.804], [8.447, 19.512, 18.792], [5.834, 18.575, 18.775], [10.65, 17.63, 18.813], [8.907, 22.391, 18.792], [6.273, 21.37, 18.764], [11.136, 20.488, 18.796], [9.335, 25.186, 18.788], [6.671, 24.266, 18.826], [11.505, 23.302, 18.79], [9.751, 28.074, 18.822], [7.114, 27.114, 18.832], [4.461, 26.179, 18.84], [7.508, 29.991, 18.785], [4.892, 29.046, 18.808], [9.616, 16.286, 20.925], [6.972, 15.336, 20.925], [4.328, 14.385, 20.925], [10.056, 19.137, 20.925], [7.412, 18.187, 20.925], [4.768, 17.236, 20.925], [10.497, 21.988, 20.925], [7.853, 21.038, 20.925], [5.209, 20.087, 20.925], [10.938, 24.839, 20.925], [8.294, 23.889, 20.925], [5.65, 22.939, 20.925], [11.378, 27.69, 20.925], [8.734, 26.74, 20.925], [6.09, 25.79, 20.925], [9.175, 29.591, 20.925], [6.531, 28.641, 20.925], [6.384, 16.919, 23.172], [11.232, 15.969, 23.172], [8.587, 15.019, 23.172], [6.825, 19.771, 23.172], [11.672, 18.82, 23.172], [9.028, 17.87, 23.172], [7.265, 22.622, 23.172], [4.621, 21.671, 23.172], [9.469, 20.721, 23.172], [7.706, 25.473, 23.172], [5.062, 24.522, 23.172], [9.91, 23.572, 23.172], [8.147, 28.324, 23.172], [5.503, 27.374, 23.172], [10.35, 26.423, 23.172], [5.943, 30.225, 23.172], [10.791, 29.274, 23.172]]}, "notes_on_the_results": {"warnings": ["The ceramic's top, from which the height is taken, is at its highest O, and 0.47 Å above the bare face's. Of the atoms in its outer 1 Å, 5 of 12 O have risen by 0.13 to 0.64 Å and 6 of 8 Bi have risen by 0.11 to 0.26 Å. The rest have kept their heights within 0.1 Å.", "The ceramic itself would cleave for less than the work of adhesion, at 1.16 J/m²."]}, "run_times": ["search of a film's placings with PET-MAD (148 atoms): 121 s on 16 vCPUs (Intel Xeon).", "r²SCAN+rVV10 relaxation of a slab, 5 runs (68 to 148 atoms): 47 to 1,302 s each on 16 vCPUs (AMD EPYC).", "r²SCAN+rVV10 levels of a slab (148 atoms): 512 s on 16 vCPUs (Intel Xeon)."]}